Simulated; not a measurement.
{"formula": "YRhTeO6", "space_group": "P-31c", "property": "spin–orbit splittings at the band edges", "method": {"name": "r²SCAN with spin–orbit coupling", "program": "dft", "known_error": "In our tests on 11 semiconductors with no atom heavier than tellurium, r²SCAN's split-off energies were typically 5% under the measured ones (in Carrier and Wei, arXiv:cond-mat/0403409), while its gaps are usually too narrow, and its spin splittings have had only one test against measurement (Sakano et al., arXiv:1205.3005)."}, "notes": ["The bands, and so the gap, were made self-consistent with spin–orbit coupling, with no atom moved.", "The crystal has an inversion, which with time reversal keeps every level twofold, so no band's spins are split.", "Coordinates of k are in the reciprocal axes of the conventional cell.", "The remaining notes are on the crystal's structure and ground state.", "In our tests on compounds of Rh, Ir, Pd, Pt or Au with oxygen or a halogen, the gap in r²SCAN was typically 30 to 50% narrower than HSE06's, which may itself be too wide."], "values": {"r²SCAN_gap_without_the_coupling_eV": 2.6, "r²SCAN_gap_with_the_coupling_eV": 2.58, "valence_top_at": "near k = (0.49, 0.01, 0.22)", "conduction_bottom_at": "near k = (0.6, −0.22, 0.39)", "valence_spin_splitting_meV": 0, "valence_spin_splitting_coefficient_α_eV_Å": 0, "conduction_spin_splitting_meV": 0, "conduction_spin_splitting_coefficient_α_eV_Å": 0}, "structure": {"cell": {"a": 5.188, "c": 9.68}, "sites": [["Y", "2b", 0, 0, 0], ["Rh", "2c", "1/3", "2/3", 0.25], ["Te", "2d", "2/3", "1/3", 0.25], ["O", "12i", 0.0137, 0.3637, 0.6392]], "relaxed_in": "r²SCAN", "starting_structure": "a guess, made by putting other elements into another crystal's structure, and relaxing or resizing it with learned potentials"}, "ground_state": {"method": "r²SCAN", "program": "dft", "energy_above_hull_meV_per_atom": 0, "magnetic_order": "none"}, "notes_on_the_results": {"notes": ["Without the coupling, neither edge is a threefold level that lies clear of the other bands, so no split-off energy is given."]}, "run_times": {"this_property": ["r²SCAN+SOC single point with band energies (18 atoms, 48 k-points, with a search for the band edges over many further k-points): 13 s on 16 vCPUs (AMD EPYC)."]}}